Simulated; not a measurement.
{"formula": "Cs2K4Cu2O5", "space_group": "C2", "property": "magnetic ground state among collinear orders", "method": {"name": "r²SCAN+U (U = 3 eV on Cu)", "program": "dft", "known_error": "It can choose the wrong order, or give one to a crystal that really has none, and on three antiferromagnets of divalent Cu in our tests, r²SCAN with a U made the strongest coupling 1.3 to 1.9 times the measured one. Its competing phases and elements may have used any of our builds. Put on one zero, their energies agreed within 0.13 meV per atom in nine of ten, but about one magnetic run in fifty ended in another state."}, "notes": ["The moments are spins alone, and a site's is that within a sphere whose radius is about 0.4 of its atom's shortest bond.", "A label such as O1 counts that element's sites, in the structure's order.", "In our tests on ten oxides and oxychlorides of divalent Cu, the gap in r²SCAN with a U missed measured ones by 0.4 eV on average, and was from 1.0 too narrow to 0.4 too wide.", "With a U, an order of the d orbitals can distort a crystal far more than it really does."], "caution": "Some of these results are doubtful; see the notes after them.", "structure": {"cell": {"a": 6.961, "b": 11.302, "c": 6.816, "beta": 90.29}, "sites": [["Cs", "4c", 0.1681, 0, 0.2983], ["K", "2a", 0, 0.2672, 0], ["K", "2a", 0, 0.7374, 0], ["K", "2b", 0, 0.2788, 0.5], ["K", "2b", 0, 0.7156, 0.5], ["Cu", "4c", 0.1973, 0.4988, 0.1901], ["O", "2a", 0, 0.5093, 0], ["O", "4c", 0.2029, 0.8586, 0.7177], ["O", "4c", 0.2069, 0.1461, 0.7346]], "relaxed_in": "r²SCAN+U (U = 3 eV on Cu)", "starting_structure": "a calculated one from the Open Quantum Materials Database"}, "values": {"magnetic_order": "antiferromagnetic", "kind_of_order_is_decided_in_this_method": true, "net_moment_μB_per_formula_unit": 0.0, "site_moments_μB": {"Cu": [0.56, -0.56], "O1": [0.21, -0.21], "O2": [0.15, -0.15], "O3": [0.14, -0.14]}, "list_of_orders": [{"order": "the ground state's order (spins opposed in none of the Cu–Cu pairs at 3.77 Å, all at 4.96 Å, none at 5.05 Å and half at 6.26 Å)", "energy_meV_per_magnetic_atom": -0.6}, {"order": "spins opposed in none of the Cu–Cu pairs at 3.77 Å, none at 4.96 Å, all at 5.05 Å and none at 6.26 Å", "energy_meV_per_magnetic_atom": -0.4}, {"order": "spins opposed in none of the Cu–Cu pairs at 3.77 Å, none at 4.96 Å, all at 5.05 Å and all at 6.26 Å", "energy_meV_per_magnetic_atom": -0.4}, {"order": "parallel spins", "energy_meV_per_magnetic_atom": 0}, {"order": "spins opposed in all of the Cu–Cu pairs at 3.77 Å, all at 4.96 Å, all at 5.05 Å and none at 6.26 Å", "energy_meV_per_magnetic_atom": 8.5}]}, "ground_state": {"method": "r²SCAN+U", "program": "dft", "energy_above_hull_meV_per_atom": 24}, "notes_on_the_results": {"notes": ["By their coarse meshes of k-points, the list's energies can be several meV off.", "The crystal's relaxation began in space group C2/m with 13 atoms in the primitive cell, and didn't keep that symmetry.", "Spins are parallel out to 3.77 Å, and opposed in all of the Cu–Cu pairs at 4.96 Å and in none at 5.05 Å. The spins form (1 −1 0) layers 2.3 to 3.6 Å apart, two up and two down. The pairs that O bridges at over 140° are Cu–O–Cu at 3.77 Å (173°), all parallel.", "This is the lowest state found from 11 collinear starts. The list's distances and energies, per Cu, are from rougher runs with fewer k-points, on the structure relaxed from parallel spins. With the full k-points, and relaxed only where that promised a gain, this state lies 0.6 meV per Cu below parallel spins. Relaxing this order promised next to no gain, so its structure is the one to which the parallel start relaxed. The list leaves out further states, from 0.0 up.", "The electrons with a U may settle in several states, and this is the lowest that a search found in this cell. The orbitals with a U have less symmetry than the starting structure, and the atoms were free to follow. A run that starts from free atoms' orbitals, with high parallel spins, ends instead in another insulating state. That lies 11 meV per atom above the lowest state that a search of the orbitals finds, with both on a starting guess that a learned potential had relaxed and DFT hadn't."]}}